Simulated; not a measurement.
{"formula": "Ag6ZnGa5", "space_group": "C2/m", "property": "optical response and colour of a metal", "method": {"name": "r²SCAN", "program": "dft", "known_error": "In our tests on 21 metals, its reflectance near 633 nm missed the measured one by 4 percentage points in the median, but by 19 to 28 in copper, TiN and AuAl₂, and in an earlier test by 38 in VN."}, "notes": ["The spectrum is that of independent particles, without local fields or spin–orbit coupling. The free electrons' damping isn't calculated, but taken as 0.1 eV. The transitions between bands are smeared by 0.1 eV, and their lifetimes, which would smooth peaks and dips, are left out.", "A reflectance is a flat surface's at normal incidence, and the colour is that of its mirror reflection in daylight. They and ε are means over polarisations. The film is free-standing and has that mean ε, and the sunlight is AM1.5G. The sphere is far smaller than the wavelength, and a value for a range is a mean over photon energy.", "r²SCAN puts the filled d bands of Ag too high, so any transitions from them begin too low, in a true metal by some tenths of an eV.", "The lowest plasmon is taken as the first energy at which ε₁ rises through zero with an ε₂ under 2, or under 5 if that zero is sharp. The strongest peak of energy loss can lie far higher. Over 8 eV ε₁ often grazes zero, so the plasmon can be many eV wide, and another zero could have counted. Its energy hasn't been tested against measurement."], "values": {"unscreened_plasma_energy_of_free_electrons_eV": 7.93, "least_unscreened_plasma_energy_over_polarisations_eV": 7.13, "polarisation_of_plasmon_and_onset": "in the direction in which the crystal conducts best", "lowest_plasmon_eV": 10.02, "interband_onset_eV": null, "reflectance_percent": {"450 nm": 80, "550 nm": 81, "633 nm": 80, "650 nm": 80}, "permittivity_at_633_nm": {"ε1": -26, "ε2": 18}, "interband_ε2": {"0.5 eV": 95, "0.75 eV": 64, "1 eV": 42, "1.25 eV": 29, "1.5 eV": 20, "2 eV": 16, "3 eV": 7.6, "5 eV": 4.4}, "plasmonic_quality_−ε1/ε2_at_633_nm": 1.4, "colour_CIELAB": {"L*": 92, "a*": 0, "b*": 1, "C*": 1}, "sunlight_absorbed_by_an_opaque_piece_percent": 17, "daylight_through_a_10_nm_film_percent": 21, "width_of_hyperbolic_range_eV": 0.0, "absorption_of_a_small_sphere_in_water_um2_per_um3": {"400 to 700 nm": 7.7, "700 to 1350 nm": 2.3}, "mean_interband_ε2_from_800_to_2500_nm": 46}, "structure": {"cell": {"a": 9.197, "b": 8.625, "c": 5.231, "beta": 103.03}, "sites": [["Ag", "4i", 0.2483, 0, 0.7539], ["Ag", "8j", 0.2475, 0.1659, 0.25], ["Zn", "2a", 0, 0, 0], ["Ga", "2d", 0, 0.5, 0.5], ["Ga", "4g", 0, 0.3314, 0], ["Ga", "4h", 0, 0.1668, 0.5]], "relaxed_in": "r²SCAN", "starting_structure": "a calculated one from the Alexandria database"}, "ground_state": {"method": "r²SCAN", "program": "dft", "energy_above_hull_meV_per_atom": 64, "magnetic_order": "none"}, "notes_on_the_results": {"notes": ["The free electrons' plasma energy is 7.93 eV (8.5 along c, 8.1 along b and 7.1 perpendicular to the bc plane). The plasmon is given for light polarised in the direction in which the crystal conducts best. With the transitions between bands, the lowest plasmon lies at 10.02 eV, where that polarisation's ε₁ rises through zero and ε₂, with the free electrons' part, is 1.4.", "Up to 8 eV, the mean ε₂ of the transitions between bands has a local peak of 4.5 at 5.1 eV. For light polarised in the direction in which the crystal conducts best, the ε₂ of the transitions between bands is already over 1 at 0.3 eV, the lowest energy that is looked at, so no onset is given. A clear window, in which it stays under 1 just above the plasmon, is looked for only where the plasmon lies under 5 eV.", "At 633 nm, by axis, ε is −34 + 13i along c, −34 + 15i along b and −8.3 + 26i perpendicular to the bc plane. Depending on the polarisation, the reflectance runs from 64 to 89%, a contrast of 25 points.", "Between 0.5 and 5 eV, a small sphere of it in water absorbs with its most prominent peak at 4.57 eV, where its cross-section for each volume is 150 μm² per μm³ and ε is −3.8 + 2.6i for the polarisation that absorbs most. The sphere's plasmon needs ε₁ near −3.5 and a small ε₂."]}, "run_times": {"this_property": ["r²SCAN single point with independent-particle optics (12 atoms, 320 k-points, 159 bands, k·p interpolation between the k-points): 1.7 min on 16 vCPUs (AMD EPYC)."]}}